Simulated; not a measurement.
{"formula": "NpPt", "space_group": "Cmcm", "property": "Bader charges", "method": {"name": "r²SCAN, with Bader's analysis of the density", "program": "our DFT code", "known_error": "In our tests on over 100 crystals, our DFT code's and VASP's mean charges of an element differed by 0.01 e in the median, and by about 0.3 e at most, in perchlorates, where our DFT code's match a calculation with all the electrons."}, "notes": ["A Bader charge is not an oxidation state: in a salt it's usually smaller, and in an alloy it also counts how the atoms share the space.", "Our own script averages the atoms' charges, and gives any maximum of the density on a bond between two like atoms of a non-metal or metalloid to those atoms.", "Electrons between the atoms, as in an electride, count as an atom's unless the density has a maximum there.", "The values leave out spin–orbit coupling.", "The remaining notes are on the crystal's structure and ground state.", "A partly filled 5f shell has several states in r²SCAN, and a calculation can end in one that is up to 0.1 eV per atom above the lowest, with another gap and another ranking of the magnetic orders. In our tests, r²SCAN's volumes for metals with moments on uranium, plutonium or americium ran from 6% too small to 15% too large.", "The ground state's moments on neptunium are the spins alone, without the orbital moments that spin–orbit coupling brings. The real moments on neptunium, and their order, may be quite different, and in many such metals they vanish.", "DFT can miss strong correlation in the 5f bands of neptunium, so the real states at the Fermi level may be quite different.", "r²SCAN can give a metal moments that are too large, or that the real one lacks, and can choose the wrong order."], "caution": "The crystal's structure or ground state is in some doubt; see the notes after the results.", "values": {"mean_charges_e": {"Np": 1.46, "Pt": -1.46}, "mean_basin_volumes_Å3": {"Np": 21.1, "Pt": 25.5}}, "structure": {"cell": {"a": 3.874, "b": 10.844, "c": 4.434}, "sites": [["Np", "4c", 0, 0.136, 0.25], ["Pt", "4c", 0, 0.4066, 0.25]], "relaxed_in": "r²SCAN", "starting_structure": "a calculated one from the Materials Project"}, "ground_state": {"method": "r²SCAN", "program": "our DFT code", "energy_above_hull_meV_per_atom": 0, "magnetic_order": "antiferromagnetic"}, "notes_on_the_results": {"notes": ["The remaining notes are on the crystal's structure and ground state.", "In its magnetic order, a distortion strains the crystal by up to 0.2% and shifts atoms by up to 0.03 Å, which is averaged out in the structure that is given.", "Spin–orbit coupling takes the ground state's density of states at the Fermi level from 0.71 to 0.87 per eV per atom. So large a change may come from a sharp peak, and is then unreliable."]}, "run_times": {"this_property": ["Our DFT code, r²SCAN single point with Bader charges (8 atoms, 560 k-points, spin-polarised): 8.1 min on 32 vCPUs (AMD EPYC)."]}}